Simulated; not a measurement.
{"formula": "Gd3O4Br", "space_group": "Cmcm", "property": "magnetic ordering temperature, exchange couplings and magnons", "method": {"name": "r²SCAN fit to collinear orders' energies, with a classical Monte Carlo", "program": "The DFT code and UppASD 6.0.2", "known_error": "Our tests had too few crystals with such spins to give its error."}, "notes": ["The couplings are from the energies of collinear orders, with the relaxed crystal held. 22 runs were made, in cells of up to 32 atoms. The k-meshes have 20 to 40 points.", "The Curie–Weiss temperature is much rougher than an ordering temperature, and can have the wrong sign where couplings compete.", "A coupling's neighbours are the number of such pairs that an atom of its first site has, on average.", "With the same couplings, quantum spins S would have mean-field and Curie–Weiss temperatures (S + 1)/S times as large as these classical ones.", "The model leaves out the spins' dipolar energy, which matters where they order at a few kelvin.", "An element's sites are numbered as they come in the structure.", "The remaining notes are on the crystal's structure and ground state.", "The gap in r²SCAN is typically 20 to 30% too narrow, by our tests.", "r²SCAN can choose the wrong magnetic order, or give one to a crystal that really has none."], "caution": "Some of these results are doubtful; see the notes after them.", "values": {"neel_temperature_K": 6.1, "mean_field_temperature_K": 14, "curie_weiss_temperature_K": -25, "model_keeps_the_order": true, "magnon_bandwidth_meV": null, "mean_spins_with_what_they_induce_μB": {"Gd1": 7.0, "Gd2": 7.0}, "chief_couplings": [{"pair": "Gd2–Gd2", "distance_Å": 3.48, "neighbours": 1, "spins": "parallel", "J_meV": -1.27}, {"pair": "Gd2–Gd2", "distance_Å": 3.55, "neighbours": 2, "spins": "opposed", "J_meV": -1.23}, {"pair": "Gd2–Gd2", "distance_Å": 4.11, "neighbours": 2, "spins": "parallel", "J_meV": -0.26}, {"pair": "Gd2–Gd2", "distance_Å": 5.0, "neighbours": 1, "spins": "opposed", "J_meV": -0.01}, {"pair": "Gd2–Gd2", "distance_Å": 6.47, "neighbours": 2, "spins": "opposed", "J_meV": 0.0}, {"pair": "Gd1–Gd2", "distance_Å": 3.58, "neighbours": 4, "spins": "opposed", "J_meV": -1.23}, {"pair": "Gd1–Gd2", "distance_Å": 4.01, "neighbours": 2, "spins": "opposed", "J_meV": -0.12}, {"pair": "Gd1–Gd2", "distance_Å": 4.23, "neighbours": 2, "spins": "parallel", "J_meV": -0.12}, {"pair": "Gd1–Gd2", "distance_Å": 5.74, "neighbours": 4, "spins": "opposed", "J_meV": 0.0}, {"pair": "Gd1–Gd1", "distance_Å": 4.11, "neighbours": 2, "spins": "parallel", "J_meV": -0.21}, {"pair": "Gd1–Gd1", "distance_Å": 6.31, "neighbours": 4, "spins": "parallel", "J_meV": -0.01}, {"pair": "Gd1–Gd1", "distance_Å": 6.56, "neighbours": 2, "spins": "opposed", "J_meV": -0.01}]}, "structure": {"cell": {"a": 4.108, "b": 11.934, "c": 11.815}, "sites": [["Gd", "4c", 0, 0.3807, 0.25], ["Gd", "8f", 0, 0.3168, 0.6025], ["O", "4c", 0, 0.5652, 0.25], ["O", "4c", 0, 0.8053, 0.25], ["O", "8f", 0, 0.2692, 0.09], ["Br", "4a", 0, 0, 0]], "relaxed_in": "r²SCAN", "starting_structure": "a calculated one, made by putting other elements into a structure from the Materials Project or the Crystallography Open Database and relaxing it with the learned potential PET-OMat"}, "ground_state": {"method": "r²SCAN", "program": "dft", "energy_above_hull_meV_per_atom": 0, "magnetic_order": "antiferromagnetic"}, "notes_on_the_results": {"notes": ["They are fitted to E = −Σ J e·e over pairs of unit vectors, so a positive J favours parallel spins. There are 16 couplings, out to 6.6 Å, which take in those of longer bonds. Of the couplings, 4 are too small to tell from none, and taken as none. The fit misses the energies by 0.00 meV per spin, where those energies span 5.1 meV per spin.", "All of one atom's couplings add up to: Gd1 +4.48, Gd2 +3.15 meV. In such a sum each counts as positive where it favours this order. In the model, parallel spins lie 5.1 meV per spin above this order, with the structure held.", "This order isn't quite stable in the model, but cooling it in UppASD finds nothing that is lower by a thousandth of its energy.", "In one direction its order has next to no stiffness, since its layers or chains are hardly coupled or since couplings cancel, and a lone layer or chain of such spins never quite orders. So the Monte Carlo's figure is only an estimate: the temperature at which the order spreads across the finite sample that was simulated, or across one of its layers. Whether and where the real crystal orders would depend on its anisotropy and on quantum fluctuations, which are left out.", "Since this order isn't stable in the model, it has no magnons."]}, "run_times": {"this_property": ["r²SCAN single point, 12 runs (spin-polarised): from 33 s (16 atoms, 40 k-points) to 1.7 min (32 atoms, 20 k-points) on 4 vCPUs (Intel Xeon), summing to 12 min.", "r²SCAN single point, 10 runs (32 atoms, 20 k-points, spin-polarised): 15 to 41 s each on 16 vCPUs (Intel Xeon), summing to 4.5 min.", "UppASD, classical Heisenberg Monte Carlo temperature scan with the model's ground state (6 spins and 48 couplings per cell, supercells of some thousands of spins): 33 s on 16 vCPUs (AMD EPYC).", "Together these used 2.1 vCPU-hours."]}}